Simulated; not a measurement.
{"formula": "BaSiTeO6", "space_group": "P312", "property": "electronic permittivity and Born charges", "method": {"name": "HSE06 perturbation theory, with the ions held, on the structure from r²SCAN", "program": "dft", "known_error": "In our tests of HSE06 on 19 crystals without moments, the electronic permittivity was typically 2% from the measured one, and at worst 35% too low."}, "notes": ["The indices and the reflectance, at normal incidence, hold well below the gap and above the vibrations, and the polarisability is by Clausius and Mossotti's relation. A single permittivity is a mean over directions, and the single index and the reflectance follow from the mean electronic permittivity. The principal indices are listed lowest first, and the birefringence is their spread.", "Tensors have x along a and y in the plane of a and b, and a Born tensor is that of the atom at its site's listed position, with a row for each direction of the field.", "The structure's stability wasn't tested in HSE06.", "The values leave out spin–orbit coupling.", "The remaining notes are on the crystal's structure and ground state.", "The gap in r²SCAN is typically 20 to 30% too narrow, by our tests."], "values": {"electronic_permittivity": 3.07, "refractive_index": 1.75, "principal_refractive_indices": [1.691, 1.783, 1.783], "birefringence": 0.092, "reflectance_below_the_gap": 0.075, "electronic_polarisability_Å3_per_formula_unit": 12.3, "electronic_permittivity_tensor": [[3.18, 0, 0], [0, 3.18, 0], [0, 0, 2.86]], "born_charges_e": [{"site": "Ba", "mean": 2.83, "tensor": [[2.42, 0, 0], [0, 2.42, 0], [0, 0, 3.65]]}, {"site": "Si", "mean": 3.64, "tensor": [[4.3, 0, 0], [0, 4.3, 0], [0, 0, 2.33]]}, {"site": "Te", "mean": 4.61, "tensor": [[5.11, 0, 0], [0, 5.11, 0], [0, 0, 3.6]]}, {"site": "O", "mean": -1.85, "tensor": [[-2.13, -0.38, -0.13], [-0.26, -1.81, 0.38], [-0.25, 0.35, -1.59]]}]}, "structure": {"cell": {"a": 4.98, "c": 5.849}, "sites": [["Ba", "1a", 0, 0, 0], ["Si", "1d", "1/3", "2/3", 0.5], ["Te", "1f", "2/3", "1/3", 0.5], ["O", "6l", 0.0185, 0.3964, 0.6794]], "relaxed_in": "r²SCAN", "starting_structure": "a calculated one, made by putting other elements into a structure from the Materials Project or the Crystallography Open Database and relaxing it with the learned potential PET-OMat"}, "ground_state": {"method": "r²SCAN", "program": "dft", "energy_above_hull_meV_per_atom": 18, "magnetic_order": "none"}, "run_times": {"this_property": ["HSE06 single point (9 atoms, 3×3×3 k-mesh): 7 s on 16 vCPUs (AMD EPYC).", "HSE06 DFPT permittivity and Born charges with their ground state (9 atoms, 3×3×3 k-mesh, further k-points of its own for the field's response): 18 s on 16 vCPUs (AMD EPYC).", "Together these used 6.7 vCPU-minutes."]}}